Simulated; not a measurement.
{"formula": "Zr3NiPtAuAl3", "space_group": "P-6", "property": "plasma frequency and Fermi velocity", "method": {"name": "r²SCAN", "program": "The DFT code and BoltzTraP2 26.3.1", "known_error": "In our tests on 28 metals, its plasma frequencies missed the measured ones by 13% in the median and were mostly too high, most of all in the magnets Fe and FeSn, at 1.7 and 2.6 times the measured."}, "notes": ["BoltzTraP2 interpolated the bands from 162 irreducible k-points. The sums over the Fermi surface are at 300 K, without spin–orbit coupling. The plasma frequency is Drude's, unscreened. All electrons are taken to have one mean free path λ, which isn't calculated. Correlations that make electrons heavier are left out."], "values": {"plasma_frequency_eV": 2.65, "rms_fermi_velocity_1e5_m_per_s": 3.29, "resistivity_times_mean_free_path_1e-16_ohm_m2": 24.7, "lowest_plasma_frequency_eV": 1.68, "highest_plasma_frequency_eV": 3.93, "resistivity_times_mean_free_path_along_best_axis_1e-16_ohm_m2": 11.4, "resistivity_times_mean_free_path_along_worst_axis_1e-16_ohm_m2": 59.2}, "structure": {"cell": {"a": 6.766, "c": 3.948}, "sites": [["Zr", "3j", 0.0081, 0.4065, 0], ["Ni", "1a", 0, 0, 0], ["Pt", "1d", "1/3", "2/3", 0.5], ["Au", "1f", "2/3", "1/3", 0.5], ["Al", "3k", 0.2361, 0.2383, 0.5]], "relaxed_in": "r²SCAN", "starting_structure": "a calculated one from the Open Quantum Materials Database"}, "ground_state": {"method": "r²SCAN", "program": "dft", "energy_above_hull_meV_per_atom": 6, "magnetic_order": "none"}, "notes_on_the_results": {"notes": ["The plasma frequency is 1.68 eV in the ab plane and 3.93 along c, with a root mean square of 2.65. On their own k-mesh, these sums have 0.43 states per eV and atom at the Fermi level.", "The resistivity times λ is 59.2 × 10⁻¹⁶ Ω m² in the ab plane and 11.4 along c, with a harmonic mean of 24.7."]}, "run_times": {"this_property": ["r²SCAN single point with band energies (9 atoms, 360 k-points, bands at 63 k-points): 19 s on 4 vCPUs (AMD EPYC).", "r²SCAN single point with band energies, 2 runs (9 atoms, 360 k-points): 12 s (bands at 162 k-points) and 17 s (bands at 320 k-points) on 16 vCPUs (AMD EPYC).", "BoltzTraP2, band interpolation and Boltzmann transport, 2 runs (9 atoms, 5 bands): 2 s (63 irreducible k-points) and 3 s (162 irreducible k-points) on 4 vCPUs (AMD EPYC).", "Together these used 9.3 vCPU-minutes."]}}